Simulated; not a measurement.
{"formula": "P5N5Br10", "space_group": "P-1", "property": "refractive index and optical absorption", "method": {"name": "r²SCAN+rVV10 by independent particles, moved to HSE06's gap, without excitons, local fields, phonons or spin–orbit coupling", "program": "dft", "known_error": "In our tests on three crystals of molecules or rare-gas atoms the refractive index was 6 to 9% too high, partly because their relaxed cells are denser than the measured ones."}, "notes": ["Local fields, which are strong in a molecule or a molecular ion, would lower the index most along its bonds, and can halve the birefringence.", "The onsets rest on HSE06's gap, which is too narrow in such crystals, and leave out excitons, which lower a real edge and so take back much of that error, or reverse it. In our two tests, that gap lay 0.3 and 0.4 eV above the measured edge of absorption.", "Coordinates of k are in the reciprocal axes of the conventional cell.", "The remaining notes are on the crystal's structure and ground state.", "In a crystal of molecules, the gap in r²SCAN+rVV10 was typically 35 to 45% narrower than by G₀W₀ in our tests."], "values": {"refractive_index_at_long_wavelengths": 1.86, "electronic_permittivity": 3.47, "refractive_index_at_589_nm": 1.91, "refractive_index_at_589_nm_by_polarisation": {"at 29° from b": 1.85, "at 25° from c": 1.88, "at 46° from a": 1.98}, "birefringence_at_long_wavelengths": 0.111, "birefringence_at_589_nm": 0.122, "abbe_number": 29, "onset_of_direct_absorption_at_1_per_μm_eV": 4.74, "onset_above_band_gap_eV": 0.15, "onset_of_direct_absorption_at_10_per_μm_eV": 5.1, "direct_absorption_at_589_nm_per_μm": 0, "efficiency_of_an_ideal_solar_cell_0.5_μm_thick_by_direct_absorption_percent": 0.0}, "measured": ["Measured on (NPBr2)3 (Pnma): refractive index 1.812 (single crystal, greatest principal value).", "Measured on (NPBr2)3 (Pnma): refractive index 1.72 (single crystal, least principal value).", "Measured on (NPBr2)3 (Pnma): refractive index 1.742 (single crystal, middle principal value)."], "structure": {"cell": {"a": 9.321, "b": 10.341, "c": 11.844, "alpha": 101.3, "beta": 112.89, "gamma": 93.16}, "sites": [["P", "2i", 0.1139, 0.3143, 0.406], ["P", "2i", 0.1459, 0.4785, 0.2457], ["P", "2i", 0.1914, 0.0411, 0.3362], ["P", "2i", 0.3075, 0.0069, 0.1405], ["P", "2i", 0.3327, 0.2945, 0.1684], ["N", "2i", 0.1487, 0.4494, 0.372], ["N", "2i", 0.1622, 0.1892, 0.3379], ["N", "2i", 0.1879, 0.3706, 0.154], ["N", "2i", 0.2853, 0.1429, 0.1002], ["N", "2i", 0.2983, 0.9896, 0.2667], ["Br", "2i", 0.0349, 0.0922, 0.7455], ["Br", "2i", 0.0867, 0.4809, 0.8712], ["Br", "2i", 0.1355, 0.723, 0.6312], ["Br", "2i", 0.1386, 0.8555, 0.9822], ["Br", "2i", 0.2331, 0.3534, 0.6112], ["Br", "2i", 0.297, 0.6696, 0.2993], ["Br", "2i", 0.3053, 0.009, 0.5252], ["Br", "2i", 0.4696, 0.3836, 0.0796], ["Br", "2i", 0.462, 0.0473, 0.8449], ["Br", "2i", 0.4939, 0.6678, 0.6334]], "relaxed_in": "r²SCAN+rVV10", "starting_structure": "a measured one from the Crystallography Open Database"}, "ground_state": {"method": "r²SCAN+rVV10", "program": "dft", "energy_above_hull_meV_per_atom": 0, "magnetic_order": "none"}, "notes_on_the_results": {"notes": ["Every transition is moved up by 0.88 eV, which makes the least direct gap 4.63 eV, as in HSE06. The band gap in HSE06 is 4.59 eV, and without phonons nothing is absorbed between the two.", "The transition across r²SCAN+rVV10's least direct gap, at a point near k = (−0.03, 0.11, 0.04), is forbidden or nearly so: its Kane energy 2|p|²/m is under 0.01 eV. The first transition at that point whose mean Kane energy is 1 eV or more lies 0.79 eV higher.", "Some polarisation reaches 1 per μm at 4.70 eV, and at 4.79 eV all of them do, a spread of 0.08 eV. The first polarisation lies nearly perpendicular to the ac plane and the last at 6° from c, 83° apart.", "Up to 12 eV, the mean ε₂, smoothed by 0.1 eV, has peaks of 3.0 at 5.8 eV, 3.1 at 6.5 eV and 5.1 at 10.2 eV."]}, "run_times": {"this_property": ["HSE06 single point with band energies (40 atoms, 6 k-points, bands at 7 k-points): 86 s on 32 vCPUs (Intel Xeon).", "r²SCAN+rVV10 single point with independent-particle optics (40 atoms, 18 k-points, 304 bands, k·p interpolation between the k-points): 34 s on 16 vCPUs (AMD EPYC).", "r²SCAN+rVV10 single point with independent-particle optics (40 atoms, 18 k-points, 1 k-point for the optics, 92 empty bands): 75 s on 16 vCPUs (Intel Xeon).", "Together these used 75 vCPU-minutes."]}}